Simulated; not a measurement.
{"formula": "WSb2O6", "space_group": "P-1", "property": "Seebeck coefficient against doping and temperature", "of": {"carriers": "holes"}, "method": {"name": "Boltzmann equation at a constant relaxation time, on r²SCAN's bands with spin–orbit coupling", "program": "The DFT code and BoltzTraP2 26.3.1", "known_error": "In our only tests with gaps over 1 eV in r²SCAN, on three oxides and TiCoSb, whose gaps reach 2.2 eV, it fell short of all 14 measured coefficients, typically by a third. Our checks add no k-points between the lines that a note describes, so a value can occasionally be off by several times what they show, above all where many bands cross near an edge, as in a supercell."}, "notes": ["Each mass is that of one parabolic band with as many holes and the same conductivity or Seebeck coefficient.", "The values without an axis are for grains of all orientations side by side. In so low a symmetry the axes are the conductivity's principal ones, which are found anew at each doping and temperature.", "While one sign of carrier conducts, the coefficient depends on how the relaxation time changes with energy, and not on its length. The second set of values has scattering in proportion to the density of states, which in doped crystals missed measurements by more, nearly always falling short, and sometimes had the wrong sign.", "The highest power factor is sought among the dopings of 10¹⁷ to 10²¹ per cm³ that give the coefficient the carriers' own sign, and leave the Fermi level within 0.5 eV of the gap.", "Doping only moves the Fermi level in the static crystal's bands, which is crude at 10²¹ per cm³. Phonon drag and polarons are left out, and whether the crystal can be so doped or so heated isn't calculated.", "The remaining notes are on the crystal's structure and ground state.", "The gap in r²SCAN is typically 20 to 30% too narrow, by our tests."], "values": {"net_doping_per_cm3": [1e+18, 1e+19, 1e+20, 1e+21], "seebeck_coefficient_microvolt_per_K": {"300 K": [623, 425, 232, 75], "600 K": [706, 507, 311, 127], "900 K": [747, 549, 351, 158]}, "seebeck_coefficient_with_scattering_by_density_of_states_microvolt_per_K": {"300 K": [576, 378, 186, 29], "600 K": [654, 455, 259, 74], "900 K": [699, 501, 303, 111]}, "seebeck_coefficient_by_axis_microvolt_per_K": {"best conducting": {"300 K": [620, 423, 230, 73], "600 K": [703, 504, 308, 124], "900 K": [743, 545, 347, 153]}, "second": {"300 K": [618, 420, 228, 75], "600 K": [708, 509, 313, 135], "900 K": [757, 559, 361, 172]}, "third": {"300 K": [659, 460, 264, 91], "600 K": [733, 534, 336, 143], "900 K": [771, 572, 374, 178]}}, "conductivity_over_relaxation_time_1e18_per_ohm_m_s": {"300 K": [0.02, 0.2, 2.0, 16], "600 K": [0.016, 0.16, 1.6, 13], "900 K": [0.012, 0.12, 1.2, 10]}, "conductivity_over_relaxation_time_by_axis_1e18_per_ohm_m_s": {"best conducting": {"300 K": [0.051, 0.51, 4.9, 39], "600 K": [0.039, 0.39, 3.8, 31], "900 K": [0.029, 0.29, 2.9, 24]}, "second": {"300 K": [0.0063, 0.063, 0.61, 4.6], "600 K": [0.0049, 0.049, 0.48, 4.0], "900 K": [0.0038, 0.038, 0.38, 3.3]}, "third": {"300 K": [0.0037, 0.037, 0.38, 4.1], "600 K": [0.0038, 0.038, 0.38, 3.5], "900 K": [0.0032, 0.032, 0.32, 2.9]}}, "undoped_seebeck_coefficient_microvolt_per_K": {"900 K": -445}, "undoped_seebeck_coefficient_with_scattering_by_density_of_states_microvolt_per_K": {"900 K": -928}, "undoped_seebeck_coefficient_by_axis_microvolt_per_K": {"best conducting": {"900 K": -459}, "second": {"900 K": -874}, "third": {"900 K": 787}}, "undoped_conductivity_over_relaxation_time_1e18_per_ohm_m_s": {"900 K": 0.00016}, "undoped_conductivity_over_relaxation_time_by_axis_1e18_per_ohm_m_s": {"best conducting": {"900 K": 0.00028}, "second": {"900 K": 0.00015}, "third": {"900 K": 5.4e-05}}, "undoped_carriers_of_each_sign_per_cm3": {"900 K": 3700000000000000.0}, "fermi_level_below_the_valence_band_top_eV": {"300 K": [-0.13, -0.07, 0.0, 0.11], "600 K": [-0.31, -0.19, -0.07, 0.08], "900 K": [-0.52, -0.34, -0.16, 0.04]}, "conductivity_mass_in_electron_masses": {"300 K": [1.4, 1.4, 1.4, 1.8], "600 K": [1.8, 1.8, 1.8, 2.2], "900 K": [2.3, 2.3, 2.4, 2.8]}, "seebeck_mass_in_electron_masses": {"300 K": [2.7, 2.7, 2.7, 2.6], "600 K": [2.6, 2.6, 2.6, 2.4], "900 K": [2.4, 2.4, 2.4, 2.2]}, "highest_power_factor_over_relaxation_time_1e10_W_per_m_K2_s": {"300 K": 12, "600 K": 23, "900 K": 26}, "doping_at_that_power_factor_per_cm3": {"300 K": 3e+20, "600 K": 5e+20, "900 K": 7e+20}, "seebeck_coefficient_at_that_power_factor_microvolt_per_K": {"300 K": 158, "600 K": 173, "900 K": 186}, "gap_of_these_bands_eV": 1.8}, "structure": {"cell": {"a": 7.471, "b": 7.501, "c": 10.252, "alpha": 70.81, "beta": 71.17, "gamma": 83.31}, "sites": [["W", "2i", 0.2277, 0.2714, 0.0107], ["W", "2i", 0.2681, 0.7734, -0.0002], ["Sb", "2i", 0.0683, 0.1255, 0.671], ["Sb", "2i", 0.1279, 0.5683, 0.6682], ["Sb", "2i", 0.3787, 0.9235, 0.3335], ["Sb", "2i", 0.425, 0.374, 0.3319], ["O", "2i", 0.0246, 0.7439, 0.9432], ["O", "2i", 0.0895, 0.7337, 0.1866], ["O", "2i", 0.1241, 0.8023, 0.434], ["O", "2i", 0.1942, 0.3774, 0.5635], ["O", "2i", 0.2424, 0.0895, 0.1852], ["O", "2i", 0.2504, 0.4747, 0.0599], ["O", "2i", 0.2453, 0.0253, 0.9435], ["O", "2i", 0.2659, 0.4031, 0.813], ["O", "2i", 0.3079, 0.1173, 0.4354], ["O", "2i", 0.3833, 0.69, 0.5626], ["O", "2i", 0.4011, 0.7576, 0.8147], ["O", "2i", 0.4749, 0.7541, 0.0577]], "relaxed_in": "r²SCAN", "starting_structure": "a calculated one from the Materials Cloud three-dimensional crystals database, as copied in the data set Massive Atomic Diversity"}, "ground_state": {"method": "r²SCAN", "program": "dft", "energy_above_hull_meV_per_atom": 0, "magnetic_order": "none"}, "notes_on_the_results": {"notes": ["The bands have a gap of 1.80 eV, against a gap of 1.82 eV without spin–orbit coupling.", "Within 0.3 eV of their top, the valence bands have maxima at Γ (one valley), at Γ (one valley, 0.12 eV lower) and at Γ (one valley, 0.17 eV lower).", "The sums count the calculated bands' states within 1.2 eV of the band edges, with BoltzTraP2's limit on the Fermi function's argument (fd._FD_XMAX) set to 60. For the second set, our script finds the mean squared velocity at each energy in bins of 0.005 meV, on up to eight randomly shifted k-meshes.", "BoltzTraP2 interpolated the bands from 1,065 k-points that symmetry leaves distinct, and misses further points near the edges by about 1 meV. The crystal's lattice planes lie up to 9.2 Å apart, so each k-point near a band edge was put on a line of 12 across the zone, at right angles to those planes. As a check, the sums were repeated with lines of half as many, and with a Fourier series that is smoother from one line to the next, each time with other random shifts. That changes the given tables of Seebeck coefficients and conductivities by 2% or less, with a coefficient's size taken as at least 86 μV/K and at most 500.", "The undoped values hang on the gap, and the coefficient above all on the assumption that electrons and holes have the same relaxation time. At 900 K they hold only for a perfect crystal, since a real one's defects can outnumber so few carriers. At 300 and 600 K so few carriers cross the gap that they aren't given."]}, "run_times": {"this_property": ["r²SCAN+SOC single point with band energies, 5 runs (36 atoms, 18 k-points): from 72 s (bands at 43 k-points) to 2.1 min (bands at 110 k-points) on 16 vCPUs (AMD EPYC), summing to 8.4 min.", "r²SCAN+SOC single point with band energies, 6 runs (36 atoms, 18 k-points): from 4.0 min to 6.0 min (both of those: bands at 111 k-points) on 16 vCPUs (Intel Xeon), summing to 30 min.", "BoltzTraP2, band interpolation and Boltzmann transport, 3 runs (36 atoms, 13 bands): from 23 s (762 irreducible k-points) to 24 s (1,065 irreducible k-points) on 4 vCPUs (Intel Xeon), summing to 71 s.", "BoltzTraP2, band interpolation and search for valleys (36 atoms, 13 bands, 404 irreducible k-points): 4 s on 4 vCPUs (AMD EPYC).", "Together these used 10 vCPU-hours."]}}